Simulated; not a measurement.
{"formula": "Ni12Sn3Ge", "space_group": "P4/mmm", "property": "electric field gradients and quadrupole couplings", "method": {"name": "r²SCAN", "program": "our DFT code", "known_error": "In our tests on 74 crystals, none a known magnet or with a U, 83 quadrupole couplings lay typically 10% from the measured ones, but small ones can be far off, and in four salts with nearly degenerate d orbitals Fe's Mössbauer splittings were mostly 1.6 to 3 times too large."}, "notes": ["The gradients are for atoms at rest. Vzz is the tensor's principal value of largest size. A coupling is the size of eQVzz/h, for the isotope's tabulated quadrupole moment Q (Stone, IAEA, INDC(NDS)-0833, 2021). A site's number counts its element's sites in the structure's order.", "Spin–orbit coupling is left out, which can move the gradients at and beside Sn. In our tests it moved some heavy elements' by next to nothing, and Bi's in Bi₂Se₃ by over half.", "The gradients are those of the magnetic state, whose order, uneven filling of the orbitals or slight distortion can give a site a gradient or an asymmetry that the structure's symmetry forbids. Where it makes a site's atoms differ, the largest is given. An NQR line leaves out the hyperfine field of that order, which would split it."], "caution": "Some of these results are doubtful; see the notes after them.", "structure": {"cell": {"a": 3.658, "c": 14.547}, "sites": [["Ni", "1a", 0, 0, 0], ["Ni", "1b", 0, 0, 0.5], ["Ni", "2g", 0, 0, 0.2561], ["Ni", "4i", 0, 0.5, 0.1279], ["Ni", "4i", 0, 0.5, 0.3849], ["Sn", "1c", 0.5, 0.5, 0], ["Sn", "2h", 0.5, 0.5, 0.2554], ["Ge", "1d", 0.5, 0.5, 0.5]], "relaxed_in": "r²SCAN", "starting_structure": "a calculated one from the Alexandria database"}, "values": {"sites": {"Ni1": {"Vzz_1e21_V_per_m2": -4.08, "asymmetry": 0.0, "isotope": "61Ni", "quadrupole_coupling_size_MHz": 16.0, "highest_NQR_line_MHz": 7.99}, "Ni2": {"Vzz_1e21_V_per_m2": -4.59, "asymmetry": 0.0, "isotope": "61Ni", "quadrupole_coupling_size_MHz": 18.0, "highest_NQR_line_MHz": 9.0}, "Ni3": {"Vzz_1e21_V_per_m2": -3.95, "asymmetry": 0.0, "isotope": "61Ni", "quadrupole_coupling_size_MHz": 15.5, "highest_NQR_line_MHz": 7.75}, "Ni4": {"Vzz_1e21_V_per_m2": -4.09, "asymmetry": 0.02, "isotope": "61Ni", "quadrupole_coupling_size_MHz": 16.0, "highest_NQR_line_MHz": 8.01}, "Ni5": {"Vzz_1e21_V_per_m2": -4.21, "asymmetry": 0.02, "isotope": "61Ni", "quadrupole_coupling_size_MHz": 16.5, "highest_NQR_line_MHz": 8.24}, "Sn1": {"Vzz_1e21_V_per_m2": 0.08, "asymmetry": 0.0}, "Sn2": {"Vzz_1e21_V_per_m2": 0.99, "asymmetry": 0.0}, "Ge": {"Vzz_1e21_V_per_m2": -1.09, "asymmetry": 0.0, "Vzz_axis": "along c", "isotope": "73Ge", "quadrupole_coupling_size_MHz": 5.17, "highest_NQR_line_MHz": 0.862}}}, "ground_state": {"method": "r²SCAN", "program": "our DFT code", "energy_above_hull_meV_per_atom": 9, "magnetic_order": "ferromagnetic", "kind_of_order_is_decided_in_this_method": false}, "notes_on_the_results": {"notes": ["By Löwdin's projections, Ge's p orbital along the axis of Vzz holds 1.04 electrons, and the two across it 1.05 each on average. These counts move charge from anions to cations, so they compare only between sites with like neighbours, and to about 0.03 electron. In our tests an imbalance of under 0.2 electron followed the gradient poorly.", "The gradient at Ni1, Ni2, Ni3, Ni4 and Ni5 is less sure than the known error says. In our repeats of gradients over 0.3 × 10²¹ V/m² that passed our other checks, our DFT code's and VASP's sizes differed by over a quarter at 17 of 48 sites of Ni and 12 of 44 of Ir, against 4% of all others.", "At Ni1, Ni2, Ni3, Ni4, Ni5, Sn1 and Sn2, a coarser mesh of k-points may change the gradient by up to a quarter, or by 0.04 × 10²¹ V/m² where it is small.", "The remaining notes are on the crystal's structure and ground state.", "The magnetic order is undecided, since the lowest states are too close to rank with confidence. DFT often gives a metal weak moments that the real one lacks, so this one's may not be real."]}, "run_times": {"this_property": ["Our DFT code, r²SCAN single point with electric field gradients, 2 runs (16 atoms, spin-polarised): 49 s (484 k-points) and 83 s (972 k-points) on 16 vCPUs (AMD EPYC).", "Our DFT code, r²SCAN single point (16 atoms, 1,296 k-points, spin-polarised): 1.8 min on 16 vCPUs (AMD EPYC).", "Together these used 63 vCPU-minutes."]}}